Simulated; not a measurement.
{"formula": "V(BF4)2", "space_group": "C2/m", "property": "relaxed structure and formation energy", "method": {"name": "r²SCAN+U+rVV10 (U = 1 eV on V)", "program": "dft", "known_error": "On oxides and halides with a U in our tests, it missed measured formation enthalpies by 0.03 eV per atom and volumes by 2% on average; but in 131 F-rich crystals, r²SCAN+rVV10, mostly without a U, made every volume smaller than the measured one, by 6% on average. Its competing phases and elements may have used any of our builds. Put on one zero, their energies agreed within 0.13 meV per atom in nine of ten, but about one magnetic run in fifty ended in another state."}, "notes": ["The hull is built from a list of measured and predicted phases of these elements, in the same method. Most of those were relaxed by a learned potential and then loosely by DFT, which in a few left the potential's cell as it was.", "The energies of the metals with a U, and of O₂, F₂ and Cl₂, each have a shift that is fitted to measured formation enthalpies.", "In our tests on fluorides of Cr and Co, the method favoured the metal's higher valence by about 0.2 eV per metal atom, which bears on the energy above the hull.", "A label such as F1 counts that element's sites, in the structure's order.", "The formation energy is relative to V's fitted energy, α-rhombohedral B and F₂'s fitted energy.", "In our tests on five chlorides and bromides, the gap in r²SCAN with a U was up to 1.5 eV too narrow. We have tested no fluoride, whose gap may be several eV too narrow.", "r²SCAN+U+rVV10 can choose the wrong magnetic order, or give one to a crystal that really has none."], "caution": "Some of these results are doubtful; see the notes after them.", "structure": {"cell": {"a": 9.36, "b": 5.703, "c": 4.84, "beta": 102.56}, "sites": [["V", "2a", 0, 0, 0], ["B", "4i", 0.1997, 0, 0.6707], ["F", "4i", 0.1616, 0, 0.3708], ["F", "4i", 0.3462, 0, 0.7625], ["F", "8j", 0.13, 0.1951, 0.7719]], "relaxed_in": "r²SCAN+U+rVV10 (U = 1 eV on V)", "before_relaxation": {"source": "a calculated one from the Alexandria database", "space_group": "C2/m", "cell": {"a": 8.724, "b": 7.407, "c": 4.805, "beta": 98.39}, "sites": [["V", "2a", 0, 0, 0], ["B", "4i", 0.2218, 0, 0.6465], ["F", "4i", 0.1813, 0, 0.3462], ["F", "4i", 0.3765, 0, 0.726], ["F", "8j", 0.1446, 0.1526, 0.7576]]}}, "values": {"formation_energy_eV_per_atom": -3.001, "energy_above_hull_meV_per_atom": 37, "band_gap_eV": 3.75, "gap_is_direct": false, "least_direct_gap_eV": 3.8, "density_g_per_cm3": 2.96, "volume_Å3_per_atom": 11.46, "magnetic_order": "ferromagnetic", "kind_of_order_is_decided_in_this_method": false, "net_moment_μB_per_formula_unit": 3.0, "dimensions_of_bonding": 1, "is_polar": false, "nearest_neighbours_Å": {"B–F": 1.35, "V–F": 2.08}, "neighbours": {"V": "6 F (2 at 2.08 and 4 at 2.13 Å)", "B": "4 F (1 at 1.35, 1 at 1.42 and 2 at 1.43 Å)", "F1": "1 B at 1.42 Å and 1 V at 2.08 Å (B–F–V 149°)", "F2": "1 B at 1.35 Å", "F3": "1 B at 1.43 Å and 1 V at 2.13 Å (B–F–V 97°)"}, "lowest_mixture_of_other_formulas": [{"formula": "V(BF4)F", "space_group": "C2/c", "share_of_atoms": 0.636, "formation_energy_eV_per_atom": -3.001, "structure_is_from": "Alexandria"}, {"formula": "BF3", "space_group": "P2_1/c", "share_of_atoms": 0.364, "formation_energy_eV_per_atom": -2.993, "structure_is_from": "the Materials Project"}], "energy_above_that_mixture_meV_per_atom": -3}, "notes_on_the_results": {"notes": ["DFT reaches this structure both by itself and after a learned potential has taken the relaxation's first steps. No distortion of lower symmetry was looked for, except any that an order of spins or orbitals brings, so the crystal may be unstable against one.", "Another state ties with parallel spins, which are shown by convention.", "The lowest orders that were compared lie within 1 meV per magnetic atom of each other, so in this method the crystal would order only below about 10 K, if at all, unless other pairs of spins couple more strongly.", "The crystal's relaxation moved far from the starting structure.", "Through its 6 F, V shares edges with 2 B, and corners with 2 B. Through its 4 F, B shares an edge with 1 V, and a corner with 1 V.", "The strongest bonds, judged by their lengths, form chains, and the shortest contact between those is F–F at 2.81 Å.", "The crystal lies 37 meV per atom above another structure of this formula, one built by analogy with a form of HgB₂F₈, in space group C2/c. That structure has a formation energy of −3.038 eV per atom and 11.9 Å³ per atom, and is listed with 22 atoms in its primitive cell. On its own mesh of k-points, that structure's gap is 4.1 eV in r²SCAN+U+rVV10 (a full calculation may find another magnetic order, and a gap that differs by about 1 eV).", "The magnetic order is undecided, since the lowest states are too close to rank with confidence.", "Occupations of the d shells' natural orbitals, out of 1 for each spin, with U = 1 eV on V: V, majority 1.00 × 2, 0.99, 0.10, 0.09 and minority 0.09, 0.08, 0.03, 0.02 × 2.", "The band gap is indirect, from the zone-boundary point k = (1, 0, 0) to the zone-boundary point k = (0, 0, 0.5). Both edges of the gap belong to the majority spin. The least direct gap within one spin lies at a point near k = (0.32, 0, 0.25). Here k is in the reciprocal axes of the conventional cell."]}, "run_times": {"relaxation_and_ground_state": ["The learned potential PET-OMat, first guess at the structure, which DFT may not use (11 atoms): 11 s on 4 vCPUs (AMD EPYC).", "r²SCAN+U+rVV10 single point, 10 runs: from 6 s (11 atoms, 50 k-points, light settings) to 15 s (11 atoms, 60 k-points, spin-polarised) on 4 vCPUs (AMD EPYC), summing to 90 s.", "r²SCAN+U+rVV10 single point, 7 runs (spin-polarised, light settings): from 5 s (22 atoms, 30 k-points) to 10 s (22 atoms, 60 k-points) on 16 vCPUs (AMD EPYC), summing to 49 s.", "r²SCAN+U+rVV10 relaxation, 8 runs (spin-polarised): from 7 s (11 atoms, 72 k-points, 2 steps) to 26 s (22 atoms, 168 k-points, 2 steps) on 16 vCPUs (AMD EPYC), summing to 1.8 min.", "r²SCAN+U+rVV10 single point with band energies, 2 runs (11 atoms, 336 k-points, spin-polarised): 12 s (bands at 55 k-points) and 16 s (bands at 150 k-points) on 16 vCPUs (AMD EPYC).", "Together these used 57 vCPU-minutes."]}}